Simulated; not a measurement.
{"formula": "KZn(CO3)F", "space_group": "P-6c2", "property": "lattice thermal conductivity", "of": {"temperature_K": 600}, "method": {"name": "the phonons' Boltzmann equation with three-phonon, four-phonon and isotope scattering, and wave-like tunnelling between branches, on forces from r²SCAN", "program": "The DFT code, phono3py 4.13 and FourPhonon 1.3, with our own scripts for the force constants", "known_error": "In our tests near 300 K, some in PBEsol, crystals that were too anharmonic for this method or had imaginary modes came out at 0.3 to 4 times the measured value."}, "notes": ["Wavevectors q are in the reciprocal axes of the conventional cell.", "The remaining notes are on the crystal's structure and ground state.", "The gap in r²SCAN is typically 20 to 30% too narrow, by our tests."], "caution": "Some of these results are doubtful; see the notes after them.", "values": {"conductivity_W_per_m_K": null}, "structure": {"cell": {"a": 5.003, "c": 8.368}, "sites": [["K", "2a", 0, 0, 0], ["Zn", "2d", "1/3", "2/3", 0.25], ["C", "2f", "2/3", "1/3", 0.25], ["O", "6k", 0.3971, 0.0918, 0.25], ["F", "2c", "1/3", "2/3", 0]], "relaxed_in": "r²SCAN", "starting_structure": "a measured one from the Crystallography Open Database"}, "ground_state": {"method": "r²SCAN", "program": "dft", "energy_above_hull_meV_per_atom": 0, "magnetic_order": "none"}, "notes_on_the_results": {"notes": ["The conductivity isn't settled, since at 600 K the calculated widths of its phonons are on average 17.4% of their frequencies, counting none as over 100%, and we trust this perturbation theory only up to 8%. Without four-phonon scattering, whose calculated rates are unsure once they are so high, the mean width would be 8.1%. The fitted force constants give no imaginary phonon.", "The solution itself came to 0.93 W/(m K), as a mean over directions. That and the figures below may be far off, and count as no values. In our tests, crystals that were too anharmonic mostly came out at 0.4 to 0.9 times their measured conductivities, but CuI at 4 times. The force constants were fitted to the forces in 86 randomly displaced supercells, with Born charges found by perturbation theory with r²SCAN.", "By direction, the solution came to 0.83 W/(m K) in the plane of a and b, and 1.14 along c.", "The heat capacity is 2.78 MJ/(m³ K). In displacements as large as classical thermal motion's, the cubic forces are 21% of the harmonic ones. The strongest bonds set that figure, which says little of a loosely held atom. Over all the modes, most of which carry little heat, the phonons' widths are on average 17.4% of their frequencies, and would be 8.1% without four-phonon scattering. Four-phonon collisions make 44% of the scattering of those that carry the heat.", "Half of the heat is carried by phonons below 62 cm⁻¹, and nine tenths below 269, in a spectrum that reaches 1547 and whose widest gap runs from 1106 to 1443. Half is carried by free paths of over 1.7 nm, in modes that hold 1.6% of the heat capacity. Half is carried by phonons that are faster than 2.4 km/s, and half by those that live longer than 0.74 ps. These medians follow whichever modes still carry the heat, so more scattering can raise them.", "By frequency, in steps of 50 cm⁻¹ from zero, the shares of the heat are 37, 28, 11, 9, 3, 3, 3 and 2%, with 4% above 400. By branch, counted from the lowest at each wavevector, the first 6 carry 17, 21, 21, 3, 5 and 2%, and the other 36 together 33%.", "These are the 8 modes with the largest shares of the heat on this mesh of 405 wavevectors, each with its number of equivalent wavevectors, its frequency, speed and lifetime, and their joint share: branch 3 at q = (1/9, 0, 0), ×6, 46 cm⁻¹, 4.9 km/s, 1.8 ps, 6.4%; branch 3 at q = (1/9, 0, 1/5), ×12, 57 cm⁻¹, 4.4 km/s, 1.0 ps, 5.0%; branch 1 at q = (1/9, 0, 1/5), ×12, 30 cm⁻¹, 2.6 km/s, 2.3 ps, 4.2%; branch 2 at q = (1/9, 0, 1/5), ×12, 34 cm⁻¹, 2.8 km/s, 2.0 ps, 4.0%; branch 2 at q = (1/9, 0, 0), ×6, 25 cm⁻¹, 2.9 km/s, 3.1 ps, 4.0%; branch 3 at q = (0, 0, 1/5), ×2, 42 cm⁻¹, 5.2 km/s, 2.9 ps, 3.9%; branch 5 at q = (1/9, 0, 2/5), ×12, 89 cm⁻¹, 4.4 km/s, 0.44 ps, 1.8%; branch 1 at q = (1/9, 0, 0), ×6, 18 cm⁻¹, 2.1 km/s, 2.5 ps, 1.7%. The modes nearest Γ also stand for the longer waves that the mesh misses, so their shares, and those of the lowest frequencies, depend on the mesh. The four-phonon rates are sampled at random, so the lifetime and share of a mode that is scattered mostly that way can be far off.", "It would be 55% higher without four-phonon scattering, the same with one isotope of each element, and the same by relaxation times, which treat every collision as resisting the flow. Tunnelling between modes gives 56% of it, or 0.52 W/(m K), which is left out of the shares of the heat above. Our own correction for the longest sound waves, which phono3py's mesh samples poorly, gives 6% of the conductivity. In grains of 100 nm, whose walls scatter every phonon, it is 0.92 W/(m K), or 99% as much. That includes 0.52 W/(m K) of tunnelling, which was calculated again with the walls' scattering added to the modes' widths. Of the heat in those grains, tunnelling aside, half is carried below 64 cm⁻¹ and nine tenths below 274, and the lowest three branches carry 57%. With tunnelling, the conductivity within such a grain is 0.81 W/(m K) along a, 0.81 along b and 1.12 along c. Tunnelling isn't calculated again for the mean values without four-phonon scattering and with one isotope of each element, but is held at 0.52 W/(m K).", "By the fitted force constants, the lowest optical mode at Γ is 91 cm⁻¹, moving the atoms mostly perpendicular to c, with 56% of its kinetic energy on Zn and 35% on O; and the lowest mode of the waves that double the cell, at A, is 46 cm⁻¹, moving the atoms mostly perpendicular to c, with 34% of its kinetic energy on Zn, 27% on O, 21% on K and 12% on F. A mode can be low because its atoms are heavy, so these shares needn't show which atom is held most loosely.", "At 600 K its phonons are strongly damped. Heat then also shifts their frequencies, which is left out, and can change the value by a third or more. The widths and the four-phonon share may be too high, and the conductivity too low, since the crystal has stiff bonds, with phonons up to 1547 cm⁻¹, and where such bonds swing, as in a molecular ion, this method can overstate four-phonon scattering.", "A separate calculation of its harmonic spectrum, by frozen waves, found no imaginary mode at its own wavevectors."]}, "run_times": {"this_property": ["Drawing of randomly displaced supercells: 2 s on 4 vCPUs (AMD EPYC).", "r²SCAN single point, 54 runs: from 13 s (42 atoms, 6 k-points) to 23 s (70 atoms, 4 k-points) on 4 vCPUs (AMD EPYC), summing to 17 min.", "r²SCAN single point, 36 runs: from 7 s (56 atoms, 2×2×2 k-mesh) to 14 s (70 atoms, 6 k-points) on 16 vCPUs (AMD EPYC), summing to 5.4 min.", "r²SCAN DFPT permittivity and Born charges with their ground state (14 atoms, 75 k-points, further k-points of its own for the field's response): 10 s on 16 vCPUs (AMD EPYC).", "phono3py and FourPhonon, phonon Boltzmann transport with three-phonon scattering and randomly sampled four-phonon processes, after a fit of force constants to given forces (14 atoms, 405 three-phonon q-points): 2.2 min on 16 vCPUs (AMD EPYC).", "Together these used 3.2 vCPU-hours."]}}